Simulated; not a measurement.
{"formula": "MgMnO4", "space_group": "C222_1", "property": "relaxed structure and formation energy", "method": {"name": "r²SCAN+U (U = 1.7 eV on Mn)", "program": "dft", "known_error": "On oxides and halides with a U in our tests, it missed measured formation enthalpies by 0.03 eV per atom and volumes by 1% on average. Its competing phases and elements may have used any of our builds. Put on one zero, their energies agreed within 0.13 meV per atom in nine of ten, but about one magnetic run in fifty ended in another state."}, "notes": ["The hull is built from a list of measured and predicted phases of these elements, in the same method. Most of those were relaxed by a learned potential and then loosely by DFT, which in a few left the potential's cell as it was.", "The energies of the metals with a U, and of O₂, F₂ and Cl₂, each have a shift that is fitted to measured formation enthalpies.", "A label such as O1 counts that element's sites, in the structure's order.", "The formation energy is relative to hcp Mg, Mn's fitted energy and O₂'s fitted energy.", "Our list of phases has no other structure of this formula, so none was compared.", "r²SCAN+U can choose the wrong magnetic order, or give one to a crystal that really has none.", "With a U, an order of the d orbitals can distort a crystal far more than it really does."], "caution": "Some of these results are doubtful; see the notes after them.", "values": {"formation_energy_eV_per_atom": -1.735, "energy_above_hull_meV_per_atom": 256, "band_gap_eV": 0.0, "states_at_fermi_level_per_eV_per_atom": 0.16, "unenhanced_sommerfeld_coefficient_mJ_per_K2_per_mol_of_atoms": 0.37, "density_g_per_cm3": 3.33, "volume_Å3_per_atom": 11.91, "magnetic_order": "ferromagnetic", "kind_of_order_is_decided_in_this_method": true, "net_moment_μB_per_formula_unit": 1.0, "dimensions_of_bonding": 3, "is_polar": false, "nearest_neighbours_Å": {"Mn–O": 1.61, "Mg–O": 2.07}, "neighbours": {"Mg": "6 O (2 at 2.07, 2 at 2.09 and 2 at 2.10 Å) [MgO₆ octahedron, angles 80 to 101°]", "Mn": "4 O (2 at 1.61 and 2 at 1.67 Å) [MnO₄ tetrahedron]", "O1": "1 Mn at 1.61 Å and 1 Mg at 2.07 Å", "O2": "1 Mn at 1.67 Å and 2 Mg at 2.09 and 2.10 Å"}, "shortest_distances_of_other_pairs_Å": {"Mg–Mg": 3.18, "Mg–Mn": 3.34, "Mn–Mn": 3.93}, "lowest_mixture_of_other_formulas": [{"formula": "MgMnO3", "space_group": "R-3", "share_of_atoms": 0.833, "formation_energy_eV_per_atom": -2.39, "structure_is_from": "the Materials Project"}, {"formula": "O2", "share_of_atoms": 0.167}], "energy_above_that_mixture_meV_per_atom": 256}, "structure": {"cell": {"a": 5.45, "b": 8.261, "c": 6.351}, "sites": [["Mg", "4a", 0.0038, 0, 0], ["Mn", "4b", 0, 0.36, 0.25], ["O", "8c", 0.0004, 0.2482, 0.4577], ["O", "8c", 0.2466, 0.0255, 0.7481]], "relaxed_in": "r²SCAN+U (U = 1.7 eV on Mn)", "before_relaxation": {"source": "a calculated one, made by putting other elements into a structure from the Materials Project or the Crystallography Open Database and relaxing it with the learned potential PET-OMat", "space_group": "Cmcm", "cell": {"a": 5.483, "b": 8.461, "c": 6.527}, "sites": [["Mg", "4a", 0, 0, 0], ["Mn", "4c", 0, 0.3575, 0.25], ["O", "8f", 0, 0.2451, 0.0454], ["O", "8g", 0.2434, 0.9709, 0.25]]}}, "notes_on_the_results": {"notes": ["A learned potential took the relaxation's first steps, and DFT finished it. Its relaxation looked for no distortion of lower symmetry, except any that an order of spins or orbitals brings. A separate calculation of its harmonic phonons, in the same method, gave an imaginary mode. That may mean that the crystal would distort at 0 K, but in a metal or a magnet it can also be only an error of that calculation. These values are for the structure as given.", "The states at the Fermi level are averaged over about 0.1 eV. Its bands overlap so little that this average may be what gives it most of them, so they and the Sommerfeld coefficient are only rough.", "The crystal's structure is within 0.1 Å of space group Cmcm.", "The crystal's relaxation began in space group Cmcm with 12 atoms in the primitive cell, and didn't keep that symmetry.", "Through its 6 O, Mg shares edges with 2 Mg, and corners with 6 Mn. Through its 4 O, Mn shares corners with 6 Mg.", "The gap depends on the magnetic order: on the k-points of the final runs in r²SCAN+U, an order with opposed spins at +14.9 meV per Mn has a gap of about 0.4 eV, where the given order has none.", "Occupations of the d shells' natural orbitals, out of 1 for each spin, with U = 1.7 eV on Mn: Mn, majority 0.94, 0.68, 0.51, 0.49 × 2 and minority 0.44, 0.43, 0.42, 0.37, 0.33.", "The electrons with a U may settle in several states, and this is the lowest that a search found in this cell. The orbitals with a U have less symmetry than the starting structure, and the atoms were free to follow.", "It has no gap, as the valence and conduction bands overlap, by at least 0.08 eV.", "The crystal comes out as a metal with its U, which suits insulators: a U favours moments, and an order of charges or orbitals that would open a gap can be missed."]}, "run_times": {"relaxation_and_ground_state": ["r²SCAN+U single point, 19 runs (12 atoms): from 7 s (45 k-points, spin-polarised, light settings) to 36 s (216 k-points, spin-polarised, light settings) on 4 vCPUs, summing to 6.1 min.", "r²SCAN+U single point, 13 runs (spin-polarised, light settings): from 9 s (24 atoms, 96 k-points) to 38 s (48 atoms, 48 k-points) on 16 vCPUs, summing to 4.1 min.", "r²SCAN+U search for the lowest filling of the orbitals, 3 runs (12 atoms, 3×3×3 k-mesh, spin-polarised, light settings): 18 s to 2.7 min each on 4 vCPUs (Intel Xeon), summing to 4.4 min.", "r²SCAN+U relaxation, 3 runs (spin-polarised): from 4 s (12 atoms, 288 k-points, 4 steps) to 9 s (48 atoms, 180 k-points, 2 steps) on one H100 GPU, summing to 18 s.", "r²SCAN+U relaxation, 7 runs (spin-polarised): from 14 s (12 atoms, 288 k-points, 3 steps) to 6.5 min (48 atoms, 40 k-points, 12 steps) on 16 vCPUs, summing to 12 min.", "r²SCAN+U relaxation (12 atoms, 720 k-points, spin-polarised, 2 steps): 1.9 min on 4 vCPUs (Intel Xeon).", "r²SCAN+U single point with band energies, 2 runs (12 atoms, 720 k-points, spin-polarised): 4 s (bands at 252 k-points) and 6 s (bands at 923 k-points) on one H100 GPU.", "r²SCAN+U single point with band energies, 2 runs (12 atoms, 720 k-points, spin-polarised): 37 s (bands at 15 k-points) and 87 s (bands at 16 k-points) on 4 vCPUs.", "Together these used 5.4 vCPU-hours and 28 s of an H100."]}}